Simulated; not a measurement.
{"material": "amorphous Sn₅₆Zn₃₈Zr₆ oxide", "nominal_atomic_percent": {"O": 61.83, "Sn": 21.37, "Zn": 14.5, "Zr": 2.29}, "how_its_cells_were_made": "The learned potential PET-MAD-S 1.6 cooled 6 melts of about 101 atoms (starting temperature 3200 to 3500 K) at 70 to 78 K/ps, with its pressure corrected to DFT's, to 45% of their starting temperature, and then to 300 K in a few ps. VASP, in r²SCAN+rVV10 without spin, then relaxed each glass's atoms and volume at 0 K. Springs kept the hot anions from pairing. So fast a quench leaves more disorder than a real glass has, and the composition may really crystallise or unmix.", "cells": 6, "density": {"method": "The volume that VASP's r²SCAN+rVV10 gave after the learned potential's quench.", "known_error": "It was 4% from the measured density (root mean square) in 45 oxide glasses and dense films.", "g_per_cm3": 6.28}, "thermal_conductivity": {"method": "Calculated by the harmonic theory of Allen and Feldman, in r²SCAN+rVV10 without spin, by our plane-wave PAW DFT code. That relaxed each cell's atoms again at its volume, to 0.003 eV/Å, and found its force constants by perturbation theory, at 500 eV and Γ. They were interpolated to 4×4×4 wavevectors, with the long-ranged forces of the Born charges. A mode's diffusivity sums its couplings to the others by the heat flux, and we gave that sum's delta function a Gaussian's standard deviation of 1 meV, which is four spacings of the lower half of the modes. The modes have Bose–Einstein statistics, and the structure is frozen at every temperature. Anharmonicity, the long free paths of sound waves, any electrons' heat and a film's interfaces are left out.", "known_error": "It usually reads low, and it failed its check on films. For about 55 bulk oxide glasses at room temperature, it gave a median 0.8 of the measured value, and 0.65 to 1.1 for eight in ten. About a quarter of those were measured as diffusivities, which we multiplied by our own heat capacities. For 19 oxide and nitride films the median was 0.8 too, but that range was 0.5 to 1.6, and it predicted the changes between one laboratory's films no better than assuming none. In–Zn and In–Ga–Zn oxides read 0.45 to 0.75, and no oxide of Hf or Zr could be checked. Other temperatures are nearly unchecked, and the cold values can be much lower still, as Si₃N₄'s was at 100 K.", "numerical_tests": "In tests on three to fourteen oxide cells each, other k-points, a higher cutoff or HSE06 moved the value at 300 K by under 2%. Twice the atoms moved Al₂O₃'s by 2%, and SiO₂'s by −1 ± 8%. VASP's force constants, with our own sum, agreed within 3% in two cells.", "cautions": ["Some of these results are doubtful; see the notes after them."], "at_300_k_w_per_m_k": 0.842, "its_standard_error_over_the_cells": 0.02, "by_cell_at_300_k_w_per_m_k": {"1": 0.83, "2": 0.872, "3": 0.863, "4": 0.815, "5": 0.892, "6": 0.779}, "thermal_diffusivity_at_300_k_mm2_per_s": 0.327, "by_temperature_w_per_m_k": {"100 K": 0.456, "150 K": 0.61, "200 K": 0.716, "250 K": 0.79, "300 K": 0.842, "400 K": 0.905, "500 K": 0.94, "600 K": 0.96}, "notes_on_the_results": {"cautions": ["In cell 5, the Bragg reflections are near or over our limit for a glass, so there may be some crystalline order."]}}, "minimum_thermal_conductivity": {"method": "Cahill and Pohl's formula, for comparison, with the speeds of sound from Voigt's averages of VASP's r²SCAN+rVV10 elastic constants. For those a learned potential proposed how the ions follow a strain.", "known_error": "For about 75 oxides and nitrides, the value at 300 K was a median 1.0 times the measured one, and 0.7 to 1.6 for eight in ten. Such cells' Young's moduli average about a fifth under the measured ones, so the speeds are probably a tenth low.", "longitudinal_and_transverse_speeds_km_per_s": [5.39, 2.75], "at_300_k_w_per_m_k": 0.99, "at_high_temperature_w_per_m_k": 1.1}, "thermodynamics": {"method": "Our harmonic sums over the same r²SCAN+rVV10 modes of our DFT code, at constant volume.", "known_error": "They weren't checked against measurements. They leave out anharmonicity, expansion, the glass transition and the configurational entropy.", "heat_capacity_j_per_g_k": {"100 K": 0.177, "150 K": 0.261, "200 K": 0.327, "250 K": 0.375, "300 K": 0.41, "400 K": 0.454, "500 K": 0.479, "600 K": 0.494}, "vibrational_entropy_at_300_k_j_per_k_and_mole_of_atoms": 20.6, "zero_point_energy_mev_per_atom": 65.3}, "vibrations": {"method": "Our sums over the same harmonic r²SCAN+rVV10 modes and Allen–Feldman diffusivities of our DFT code, with the cells pooled. A participation ratio is 1 where all atoms share a mode's energy equally.", "known_error": "They weren't checked against measurements. In four cells of various glasses, VASP's wavenumbers agreed within about 5 cm⁻¹ (root mean square). So small a cell describes the lowest band poorly, and overstates a localised mode's participation ratio.", "columns": ["per cent of the modes", "their mean diffusivity in mm²/s", "per cent of the conductivity at 300 K", "their mean participation ratio at Γ", "per cent of the infrared intensity at Γ, by the Born charges of every cell"], "by_wavenumber_per_cm": {"0 to 50": [1.3, 1.037, 5.5, 0.15, 0.2], "50 to 100": [7.9, 0.478, 14.9, 0.26, 1.1], "100 to 150": [11.3, 0.418, 18.2, 0.31, 2.0], "150 to 200": [9.9, 0.399, 14.7, 0.37, 4.2], "200 to 250": [9.3, 0.338, 11.3, 0.4, 6.3], "250 to 300": [8.2, 0.255, 7.2, 0.38, 7.4], "300 to 350": [6.5, 0.215, 4.6, 0.34, 10.3], "350 to 400": [5.7, 0.209, 3.6, 0.26, 11.6], "400 to 450": [5.9, 0.236, 4.0, 0.26, 13.9], "450 to 500": [6.5, 0.253, 4.3, 0.27, 12.2], "500 to 550": [6.3, 0.257, 3.9, 0.26, 9.7], "550 to 600": [5.7, 0.247, 3.1, 0.25, 8.3], "600 to 650": [5.2, 0.232, 2.4, 0.21, 5.3], "650 to 700": [4.6, 0.185, 1.5, 0.17, 3.4], "700 to 750": [3.5, 0.102, 0.6, 0.1, 2.2], "750 to 800": [1.9, 0.054, 0.2, 0.05, 1.2], "800 to 850": [0.2, 0.028, 0.0, 0.02, 0.2], "850 to 900": [0.1, 0.044, 0.0, 0.02, 0.3]}}, "dielectric_response": {"method": "Perturbation theory in r²SCAN+rVV10 by our DFT code, on a shifted 2×2×2 mesh, with the ions' part from the harmonic modes at Γ. One soft mode can dominate that part in a cell, so these are medians over every cell.", "known_error": "These weren't themselves checked against measurements. In 356 oxide cells both constants were a median 2% above those of a method in VASP, whose static constant erred by about 25% against measured oxides. That one was 1.6 to 1.8 times too high for five of nine films with much La or Zr, and only 0.4 to 0.6 of the four highest measured constants, those of Nb₂O₅, SrTa₂O₆, LaLuO₃ and a bismuth borate.", "electronic_dielectric_constant": 4.31, "static_dielectric_constant": 15.7, "mean_born_charges_e": {"O": -2.11, "Sn": 4.06, "Zn": 2.22, "Zr": 4.98}}, "run_times": ["r²SCAN+rVV10 relaxation, perturbation theory with a field and Allen–Feldman sums in our DFT code, 6 runs (100 to 102 atoms): 619 to 707 s each on 16 vCPUs (AMD EPYC)."]}